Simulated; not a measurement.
{"formula": "CsCrGeTe3", "space_group": "P2_1/m", "property": "Bader charges", "method": {"name": "r²SCAN+rVV10, with Bader's analysis of the density", "program": "our DFT code", "known_error": "In our tests on over 100 crystals, our DFT code's and VASP's mean charges of an element differed by 0.01 e in the median, and by about 0.3 e at most, in perchlorates, where our DFT code's match a calculation with all the electrons."}, "notes": ["Sites are numbered by element in the order of the structure's list, and are given only where an element's atoms differ by 0.05 e or more.", "A Bader charge is not an oxidation state: in a salt it's usually smaller, and in an alloy it also counts how the atoms share the space.", "Our own script averages the atoms' charges, and gives any maximum of the density on a bond between two like atoms of a non-metal or metalloid to those atoms.", "The values leave out spin–orbit coupling.", "The remaining notes are on the crystal's structure and ground state.", "Without a U, the gap in r²SCAN+rVV10 of a compound with moments on an open d shell can be several times too narrow.", "With spin–orbit coupling a gap in r²SCAN+rVV10 is usually too narrow, so it needn't be nearer the real one than the gap without.", "r²SCAN+rVV10 can choose the wrong magnetic order, or give one to a crystal that really has none."], "caution": "The crystal's structure or ground state is in some doubt; see the notes after the results.", "values": {"mean_charges_e": {"Cs": 0.77, "Cr": 1.05, "Ge": 0.3, "Te": -0.7}, "charges_of_unlike_sites_e": {"Te1": -0.69, "Te2": -0.79, "Te3": -0.64}, "mean_basin_volumes_Å3": {"Cs": 38.4, "Cr": 12.4, "Ge": 20.9, "Te": 41.1}}, "structure": {"cell": {"a": 9.442, "b": 4.077, "c": 11.393, "beta": 113.97}, "sites": [["Cs", "2e", 0.2201, 0.25, 0.2659], ["Cr", "2e", 0.6307, 0.25, 0.1567], ["Ge", "2e", 0.1139, 0.25, 0.5477], ["Te", "2e", 0.1502, 0.25, 0.7913], ["Te", "2e", 0.5835, 0.25, 0.9052], ["Te", "2e", 0.6692, 0.25, 0.4156]], "relaxed_in": "r²SCAN+rVV10", "starting_structure": "a calculated one from the Open Quantum Materials Database"}, "ground_state": {"method": "r²SCAN+rVV10", "program": "our DFT code", "energy_above_hull_meV_per_atom": 14, "magnetic_order": "ferromagnetic", "kind_of_order_is_decided_in_this_method": false}, "notes_on_the_results": {"notes": ["The basins leave out 3% of the cell, where the density is under 0.001 electrons per bohr³.", "The remaining notes are on the crystal's structure and ground state.", "The magnetic order is undecided, since the lowest states are too close to rank with confidence.", "The gap depends on the order: in r²SCAN+rVV10 and on the same k-points, another state, with opposed spins and no net moment, has a gap that is 0.07 eV wider."]}, "run_times": {"this_property": ["Our DFT code, r²SCAN+rVV10 single point with Bader charges (12 atoms, 120 k-points, spin-polarised): 34 s on 16 vCPUs (AMD EPYC)."]}}